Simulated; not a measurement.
{"step": "CH3CH2CH* → CH3CH2C* + H*", "face": "C54-TiSi₂(111)", "about": "Part of a network of reactions for the thermal atomic layer deposition of TiSi2 on itself. The slab was cut from the crystal at rev-vdW-DF2's lattice (a = 4.805, b = 8.267, c = 8.541 Å), and is 6.9 Å thick, with its lowest 42% of atoms held and Si outermost. In rev-vdW-DF2 it had the lowest surface energy of 26 endings of 9 low-index faces that aren't polar, each in its smallest cell, at chemical potentials midway between those of the film's equilibria with its two neighbouring solids. In rev-vdW-DF2's tests of this slab with Cl, CO and an adatom, a finer k-mesh than the energies' moved an energy of adsorption by up to 0.01 eV (1.1%), a wider cell (where the site was the same) by 0.006 eV (0.5%), and more held layers by 0.04 eV (3.5%), where the percentages are of those energies' mean size. The film is taken to be this form of the crystal, though it may grow in another, or be amorphous.", "method": "Plane-wave PAW DFT in our DFT code. rev-vdW-DF2 made the structures and vibrations, from starts that learned potentials proposed, and r²SCAN+rVV10, optB88-vdW and RPBE are single points on those structures. optB88-vdW is close kin to rev-vdW-DF2, so their agreement shows little, and RPBE has no dispersion, so it binds large fragments too weakly. A star marks what is adsorbed. Each fragment is alone in its cell on a clean face, where a film that grows is crowded and rough. Energies are electronic, with no zero-point energy unless they say so. The slab is Ti24Si48, with its lowest 30 atoms held, in a cell of 1.36 nm² by 25 Å, with a dipole correction. Its k-mesh is 2×2 shifted for structures and 3×3 for energies, which are extrapolated from a Gaussian smearing of 0.2 eV. Each energy had a search for lower electronic states. rev-vdW-DF2's also tested for a magnet, and the other methods have spin only where it found one. Wavenumbers are with the slab held still, so by the reduced mass the stretch of a bond to one of its atoms is too low, by up to about half where that atom is much the lighter. Reactants and products are each at their lowest found, and apart, from runs that aren't among those timed here. Atoms count as bonded within 1.22 times the sum of their covalent radii plus 0.1 Å, and hollows of different stacking aren't told apart.", "search": "The learned potential PET-MAD began 18 scans and 40 guesses with the bonds half made, and refined the lowest, which it also tried at 24 other places. Another learned potential climbed from 32 copies of the lowest tops. DFT tried 2 of the lowest paths, and a lower one may exist. Moves between sites and conformers are taken to be faster than the step. One calculator jumped between all these structures, which is the likely cause of any warning on its trajectory's energy.", "known_errors": ["Against 15 barriers of small molecules on Ru, Rh, Ir and NiAl, derived from measurements (three are those of functionals that match molecular beams, one of them RPBE), the mean absolute error was 0.41 eV (46% of the mean size) in rev-vdW-DF2, 0.50 (55%) in r²SCAN+rVV10, 0.35 (39%) in optB88-vdW and 0.16 (18%) in RPBE. On average rev-vdW-DF2 put the 7 from the gas 0.56 eV (77%) too low, the 5 splittings on the surface 0.29 eV (31%) too low and the 3 recombinations 0.28 eV (22%) too high. In rev-vdW-DF2, 29 differences between them of over 0.2 eV (0.87 on average) were 58% off, and 86% had the right sign. So rev-vdW-DF2 missed our pass mark (0.2 eV and 25%, with differences under 50% off and 85% right in sign). RPBE met it. Trends between faces are barely tested. No measured case had a halogen, a precursor or a large ligand, or was on Mo or a silicide.", "A random 162 steps were searched again on PET-MAD alone, about three times as hard and from another seed. In rev-vdW-DF2 its top was over 0.1 eV lower (about 14% of a typical barrier) in 24, and that much higher in 11. Only 10 of the lower ones were converged saddles that lead to the products, and those were at most 0.5 eV lower.", "As a test of the program alone, VASP made r²SCAN+rVV10 single points on the same structures for 1099 steps of smaller fragments without spin. Its barriers differed from our DFT code's by a mean 0.004 eV (0.6% of their mean size), and by at most 0.03."], "outcome": "The top is a saddle that was converged on DFT's forces, with a negative curvature along its mode. DFT relaxations from its two sides gave the structures before and after it. Those could stop at 0.05 eV/Å, so either may be a shelf and no true minimum.", "top_above_the_reactants_eV": {"rev-vdW-DF2": 0.59, "r²SCAN+rVV10": 0.63, "optB88-vdW": 0.62, "RPBE": 0.65, "range": "0.06 eV, 10% of their mean size (0.04 eV without RPBE)"}, "reaction_energy_eV": {"rev-vdW-DF2": 0.08, "r²SCAN+rVV10": 0.09, "optB88-vdW": 0.11, "RPBE": 0.3, "range": "0.22 eV, 152% of their mean size (0.03 eV without RPBE)", "signs": "agree"}, "rates": {"about": "By transition-state theory, at kT/h over the highest in free energy of the top and the two sides, with no tunnelling, diffusion or count of equivalent paths. Where two fragments meet, a constant is per site, and is to be multiplied by both coverages. The adsorbate's atoms vibrate harmonically on a rigid slab, with imaginary modes and those under 50 cm⁻¹ raised to that, which understates the entropy of what is loosely bound.", "°C": [200, 300, 400], "forward": {"rev-vdW-DF2_zero_point_change_to_the_top_eV": -0.14, "rev-vdW-DF2_prefactor_over_the_top_at_300_°C_per_s": "5.9e+12", "log10_rate_constant_per_s": {"rev-vdW-DF2": [8.0, 8.9, 9.5], "r²SCAN+rVV10": [7.5, 8.5, 9.2], "optB88-vdW": [7.6, 8.5, 9.2], "RPBE": [7.3, 8.3, 9.0], "range": [0.7, 0.6, 0.5], "range_without_RPBE": [0.5, 0.4, 0.3]}}, "backward": {"rev-vdW-DF2_zero_point_change_to_the_top_eV": -0.02, "rev-vdW-DF2_prefactor_over_the_top_at_300_°C_per_s": "7.1e+12", "log10_rate_constant_per_s": {"rev-vdW-DF2": [7.7, 8.6, 9.3], "r²SCAN+rVV10": [7.4, 8.4, 9.1], "optB88-vdW": [7.5, 8.5, 9.2], "RPBE": [9.4, 10.0, 10.5], "range": [2.0, 1.6, 1.4], "range_without_RPBE": [0.3, 0.2, 0.2]}}}, "in_rev-vdW-DF2": {"apart": {"CH3CH2CH*": "C to 2 Si and 1 Ti; H to 1 Ti", "CH3CH2C*": "C to 2 Si and 2 Ti", "H*": "H to 1 Si and 1 Ti"}, "along_the_path": {"before": {"eV_against_the_top_on_the_structures_mesh": -0.58, "parting_C1–H2_Å": 1.14, "bonded": "C to 2 Si and 1 Ti; H to 1 Ti"}, "top": {"eV_against_the_top_on_the_structures_mesh": 0.0, "parting_C1–H2_Å": 1.66, "bonded": "C to 2 Si and 1 Ti; H to 1 Si and 1 Ti"}, "after": {"eV_against_the_top_on_the_structures_mesh": -0.15, "parting_C1–H2_Å": 2.24, "bonded": "C to 2 Si and 1 Ti; H to 1 Si and 1 Ti"}}, "at_the_top": {"bonds_to_the_slab_Å": {"C1–Si(s)": [1.88, 1.92], "C1–Ti(s)": [2.21], "H2–Ti(s)": [1.8], "H2–Si(s)": [1.88]}, "own_bonds_Å": {"C1–C3": 1.52, "C3–H4": 1.11, "C3–H5": 1.1, "C3–C6": 1.53, "C6–H7": 1.1, "C6–H8": 1.1, "C6–H9": 1.1}, "bader_charge_e": -1.71, "bader_charges_e": {"C1": -1.59, "H2": -0.21, "C3": 0.08, "H4": -0.01, "H5": 0.0, "C6": 0.03, "H7": -0.01, "H8": -0.0, "H9": -0.01}, "work_function_eV": {"clean": 4.68, "with_it": 4.42}, "d_band_centre_of_the_bonded_atoms_when_clean_eV": 1.13, "largest_move_of_a_slab_atom_Å": 0.34, "wavenumbers_cm-1": "907i 73 85 168 245 257 329 503 559 634 775 913 1038 1060 1076 1240 1283 1359 1423 1440 1444 1600 2890 2931 2940 2992 3010", "structure_Å": "C1 0.00 0.00 0.76; H2 -0.58 -1.55 0.65; C3 -0.36 0.03 2.24; H4 -1.41 -0.30 2.36; H5 -0.33 1.07 2.61; C6 0.56 -0.84 3.09; H7 0.55 -1.89 2.75; H8 0.26 -0.82 4.15; H9 1.60 -0.49 3.03; Ti(s) 0.14 -1.35 -0.98; Si(s) -0.99 0.95 -0.58; Si(s) 1.63 0.66 0.11; Si(s) -1.45 -3.08 -0.01"}}, "run_times": ["a search for a fragment's poses with the learned potential PET-MAD (81 atoms): 354 s on 16 vCPUs (AMD EPYC).", "a search for a step's saddles with the learned potential PET-MAD (81 atoms): 610 s on 16 vCPUs (AMD EPYC).", "rev-vdW-DF2 search for a saddle and its ends in our DFT code, with the learned potential PET-MAD choosing the steps (81 atoms): 519 s on 16 vCPUs (AMD EPYC).", "rev-vdW-DF2 relaxation of a slab in our DFT code (72 atoms): 25 s on 16 vCPUs (AMD EPYC).", "rev-vdW-DF2 single point on a slab in our DFT code, with a search for lower electronic states, 3 runs (72 to 81 atoms): 14 to 272 s each on 16 vCPUs (AMD EPYC).", "r²SCAN+rVV10 single point on a slab in our DFT code, with a search for lower electronic states, 2 runs (72 to 81 atoms): 85 to 221 s each on 16 vCPUs (AMD EPYC).", "optB88-vdW single point on a slab in our DFT code, with a search for lower electronic states, 2 runs (72 to 81 atoms): 27 to 38 s each on 16 vCPUs (AMD EPYC).", "RPBE single point on a slab in our DFT code, with a search for lower electronic states, 2 runs (72 to 81 atoms): 19 to 29 s each on 16 vCPUs (AMD EPYC).", "searches for saddles and their ends with a learned potential, and not DFT (81 atoms): 21 s on one shared H100.", "rev-vdW-DF2 force constants of an adsorbate by finite differences in our DFT code, 2 runs (81 atoms): 340 to 420 s each on 16 vCPUs (AMD EPYC)."]}